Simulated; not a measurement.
{"formula": "LiAuF5", "space_group": "P-1", "property": "Mössbauer parameters", "of": {"nucleus": "197Au"}, "method": {"name": "r²SCAN", "program": "dft", "known_error": "Those of linear gold(I) were 11 to 38% too small, and those of square-planar gold(III) up to 1.9 mm/s off, most of all where the measured one is near zero."}, "notes": ["Spin–orbit coupling is left out, which can move the gradients at and beside Au. In our tests it moved some heavy elements' by next to nothing, and Bi's in Bi₂Se₃ by over half.", "The remaining notes are on the crystal's structure and ground state.", "In our tests on compounds of Rh, Ir, Pd, Pt or Au with oxygen or a halogen, the gap in r²SCAN was typically 30 to 50% narrower than HSE06's, which may itself be too wide.", "With spin–orbit coupling a gap in r²SCAN is usually too narrow, so it needn't be nearer the real one than the gap without."], "caution": "The crystal's structure or ground state is in some doubt; see the notes after the results.", "structure": {"cell": {"a": 5.074, "b": 5.712, "c": 7.704, "alpha": 87.35, "beta": 112.56, "gamma": 110.05}, "sites": [["Li", "2i", 0.3685, 0.0848, 0.7354], ["Au", "1a", 0, 0, 0], ["Au", "1g", 0, 0.5, 0.5], ["F", "2i", 0.0142, 0.1426, 0.2248], ["F", "2i", 0.1756, 0.7709, 0.1454], ["F", "2i", 0.2905, 0.8371, 0.556], ["F", "2i", 0.3218, 0.3765, 0.6425], ["F", "2i", 0.4037, 0.2044, 1.0272]], "relaxed_in": "r²SCAN", "starting_structure": "a calculated one from the Alexandria database"}, "values": {"sites": {"Au1": {"isomer_shift_mm_per_s": null, "quadrupole_splitting_mm_per_s": -0.15, "Vzz_1e21_V_per_m2": -1.36, "asymmetry": 0.66, "Vzz_axis": "at 43° to its shortest bond (to F)"}, "Au2": {"isomer_shift_mm_per_s": null, "quadrupole_splitting_mm_per_s": -1.58, "Vzz_1e21_V_per_m2": -14.9, "asymmetry": 0.05, "Vzz_axis": "at 88° to its shortest bond (to F)"}}}, "ground_state": {"method": "r²SCAN", "program": "dft", "energy_above_hull_meV_per_atom": 27, "magnetic_order": "none"}, "notes_on_the_results": {"notes": ["The parameters are for atoms at rest. Velocities are for the γ ray of 77.3 keV. The splitting has the sign of eQVzz, for the ground level's tabulated quadrupole moment Q of +547 mb (Stone, IAEA, INDC(NDS)-0833, 2021). A site's number counts its element's sites in the structure's order.", "At Au1 the isomer shift comes out as +0.64 mm/s.", "At Au2 the isomer shift comes out as −0.39 mm/s.", "By Löwdin's projections in the DFT code, Au1's d orbitals hold 8.24 electrons, and dxy + dx²−y² − (dxz + dyz)/2 − dz² is −0.10, with z along the axis of Vzz; Au2's d orbitals hold 8.79 electrons, and dxy + dx²−y² − (dxz + dyz)/2 − dz² is −0.90, with z along the axis of Vzz. These counts move charge from anions to cations, so they compare only between sites with like neighbours, and to about 0.03 electron. A positive imbalance makes Vzz more positive, but uneven p orbitals, which aren't counted, often outweigh it.", "The isomer shift is against a source in Pt, from the density at the nucleus by a straight line that is fitted to the measured shifts of 12 sites. It misses those by nearly a fifth of their range, so the shift isn't given as a value.", "The remaining notes are on the crystal's structure and ground state.", "The crystal's relaxation moved far from the starting structure.", "Started from a learned potential's guess instead, DFT relaxes the crystal into another form, with space group P-1 and 13.31 Å³ per atom, which is 9 meV per atom lower, and which the energy above the hull doesn't count."]}, "run_times": {"this_property": ["r²SCAN single point with electric field gradients (14 atoms, 224 k-points): 69 s on 4 vCPUs (Intel Xeon).", "r²SCAN single point (14 atoms, 224 k-points): 17 s on 16 vCPUs (Intel Xeon).", "Together these used 9.1 vCPU-minutes."]}}